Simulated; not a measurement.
{"material": "Mg(0001) on BN(110) (zinc blende structure)", "family": "metal films on covalent crystals", "design": {"metal": "Mg(0001)", "substrate": "cBN(110)"}, "interface": "Mg(0001) on BN(110) (zinc blende structure)", "metal_structure": "hcp", "model": "A clean film on a clean face, at 0 K. It is strained to a common cell with at least six of its atoms to a layer, and never to a smaller one or a multiple of that, even where the two lattices match, so it usually meets the face at many different sites. The work of adhesion is the work to part them, or twice the metal's surface energy if that is less. The contact angle follows from it by the Young–Dupré equation.", "method": "r²SCAN+rVV10 with PAW at 450 eV, in the DFT code. The learned potential PET-MAD searched for the face's reconstruction and the film's placing, and DFT relaxed the lowest that it found, with the ceramic's lower half held and the film's outer layers rigid. There is no dipole correction. Each material's crystal and surface energy, and an insulator's band edges, were calculated once beforehand, and aren't among this design's timed runs.", "check_against_measurements": {"summary": "This method failed its check. The work of adhesion was compared with published wetting, mostly read at second hand. Nearly all is of liquid drops, whose works were divided by 0.78, the median ratio of the liquids' measured tensions to the calculated surface energies. On 27 pairs, changes were 0.65 J/m² off, where 0.45 was allowed and predicting none gives 0.61, and the values were 0.7 J/m² too high on average, perhaps because the measured faces were oxidised. Changes of metal on one crystal were 0.44 off, against 0.70, and changes of crystal 0.92, against 0.36. The angle was not scored, and the height and the barrier are unchecked. Only six of the listed crystals were compared, and no film of Sb, Bi or a compound.", "properties": {}}, "work_of_adhesion_J_per_m2": 0.76, "work_to_part_J_per_m2": 0.76, "work_to_part_before_sides_relax_J_per_m2": 1.52, "work_to_part_by_PET_MAD_J_per_m2": 0.46, "given_back_as_sides_relax_J_per_m2": {"film": 0.18, "ceramic": 0.58}, "contact_angle_degrees": 81, "metal_surface_energy_J_per_m2": 0.66, "ceramic_surface_energy_mean_of_both_faces_J_per_m2": 3.31, "first_layer_above_highest_ceramic_atom_angstrom": 1.87, "first_layer_to_nearest_ceramic_atom": {"Mg–B": {"least_angstrom": 2.37, "mean_angstrom": 2.53, "film_atoms": 8, "film_atoms_near_the_least": 8, "near_means_within_angstrom": 0.35}, "Mg–N": {"least_angstrom": 2.04, "mean_angstrom": 2.23, "film_atoms": 8, "film_atoms_near_the_least": 7, "near_means_within_angstrom": 0.35}}, "in_the_top_angstrom_of_a_cell_of_the_bare_face": "1 N and 1 B", "area_angstrom2": 73.6, "film_principal_strains": [0.0519, -0.0039], "angle_as_laid_between_film_shortest_in_plane_bond_and_face_shortest_repeat_degrees": 15.8, "k_mesh": [3, 3, 1], "electron_barrier_with_HSE06_edges_eV": 2.41, "ceramic_HSE06_gap_on_its_mesh_eV": 5.8, "barrier_range_over_the_middle_atoms_eV": 0.37, "barrier_definition": "The bulk's HSE06 conduction edge, lined up on the electrostatic potential at the slab's middle atoms, less the slab's r²SCAN+rVV10 Fermi level. The range is the span of those atoms' line-ups. That span is between single sites of a thin, relaxed slab, and isn't the mean's error. In 173 test designs the innermost atoms alone moved the mean by at most about 0.25 eV.", "bulk_HSE06_and_r2SCAN_edges_seconds_on_16_CPUs": 7, "structure_relaxed_by_PET_MAD": {"cell_angstrom": [[-7.651, -3.607, 0.0], [5.101, -7.213, 0.0], [0.0, 0.0, 28.687]], "elements": ["B", "B", "B", "B", "B", "B", "B", "B", "N", "N", "N", "N", "N", "N", "N", "N", "B", "B", "B", "B", "B", "B", "B", "B", "N", "N", "N", "N", "N", "N", "N", "N", "B", "B", "B", "B", "B", "B", "B", "B", "N", "N", "N", "N", "N", "N", "N", "N", "B", "B", "B", "B", "B", "B", "B", "B", "N", "N", "N", "N", "N", "N", "N", "N", "B", "B", "B", "B", "B", "B", "B", "B", "N", "N", "N", "N", "N", "N", "N", "N", "B", "B", "B", "B", "B", "B", "B", "B", "N", "N", "N", "N", "N", "N", "N", "N", "B", "B", "B", "B", "B", "B", "B", "B", "N", "N", "N", "N", "N", "N", "N", "N", "Mg", "Mg", "Mg", "Mg", "Mg", "Mg", "Mg", "Mg", "Mg", "Mg", "Mg", "Mg", "Mg", "Mg", "Mg", "Mg", "Mg", "Mg", "Mg", "Mg", "Mg", "Mg", "Mg", "Mg", "Mg", "Mg", "Mg", "Mg", "Mg", "Mg", "Mg", "Mg"], "positions_angstrom": [[-3.825, -1.991, 5.712], [-1.275, -5.598, 5.712], [-1.275, -1.991, 5.712], [1.276, -5.598, 5.712], [1.276, -1.991, 5.712], [-1.275, -9.204, 5.712], [3.826, -5.598, 5.712], [-3.825, -5.598, 5.712], [-5.1, -2.654, 5.5], [-2.55, -6.26, 5.5], [-2.55, -2.654, 5.5], [0.0, -6.26, 5.5], [0.0, -2.654, 5.5], [-2.55, -9.867, 5.5], [2.551, -6.26, 5.5], [-5.1, -6.26, 5.5], [-5.1, -3.619, 6.72], [-2.55, -7.226, 6.72], [-2.55, -3.619, 6.72], [0.0, -7.226, 6.72], [0.0, -3.619, 6.72], [0.0, -0.013, 6.72], [2.55, -7.226, 6.72], [2.55, -3.619, 6.72], [1.275, -8.102, 6.745], [-1.275, -4.495, 6.745], [-1.275, -0.888, 6.745], [1.275, -4.495, 6.745], [-6.375, -4.495, 6.745], [-1.275, -8.102, 6.745], [-3.825, -8.102, 6.745], [-3.825, -4.495, 6.745], [-3.825, -1.813, 8.065], [-1.275, -5.42, 8.065], [-1.275, -1.813, 8.065], [1.275, -5.42, 8.065], [1.275, -1.813, 8.065], [-1.275, -9.027, 8.065], [3.826, -5.42, 8.065], [-3.825, -5.42, 8.065], [-5.1, -2.712, 8.053], [-2.55, -6.318, 8.053], [-2.55, -2.712, 8.053], [0.0, -6.318, 8.053], [0.0, -2.712, 8.053], [-2.55, -9.925, 8.053], [2.55, -6.318, 8.053], [-5.1, -6.318, 8.053], [-5.101, -3.607, 9.327], [-2.55, -7.213, 9.327], [-2.55, -3.607, 9.327], [0.0, -7.213, 9.327], [0.0, -3.607, 9.327], [0.0, 0.0, 9.327], [2.55, -7.213, 9.327], [2.55, -3.607, 9.327], [1.275, -8.115, 9.327], [-1.275, -4.508, 9.327], [-1.275, -0.902, 9.327], [1.275, -4.508, 9.327], [-6.376, -4.508, 9.327], [-1.275, -8.115, 9.327], [-3.826, -8.115, 9.327], [-3.826, -4.508, 9.327], [-3.825, -1.803, 10.574], [-1.277, -5.413, 10.571], [-1.275, -1.806, 10.564], [1.273, -5.413, 10.572], [1.277, -1.807, 10.568], [-1.272, -9.016, 10.571], [3.825, -5.412, 10.572], [-3.825, -5.413, 10.574], [-5.098, -2.698, 10.623], [-2.553, -6.307, 10.617], [-2.551, -2.699, 10.621], [-0.001, -6.306, 10.624], [-0.0, -2.7, 10.617], [-2.548, -9.908, 10.615], [2.549, -6.303, 10.619], [-5.1, -6.308, 10.62], [-5.094, -3.594, 11.901], [-2.555, -7.206, 11.89], [-2.548, -3.602, 11.896], [-0.002, -7.203, 11.902], [-0.004, -3.604, 11.889], [0.007, 0.014, 11.877], [2.551, -7.2, 11.887], [2.545, -3.608, 11.887], [1.278, -8.072, 11.927], [-1.281, -4.475, 11.919], [-1.27, -0.85, 11.904], [1.273, -4.475, 11.919], [-6.371, -4.465, 11.916], [-1.275, -8.077, 11.92], [-3.826, -8.087, 11.923], [-3.827, -4.477, 11.936], [-3.814, -1.947, 12.943], [-1.292, -5.564, 12.932], [-1.268, -1.934, 12.896], [1.271, -5.545, 12.96], [1.268, -1.943, 12.924], [-1.261, -9.161, 12.934], [3.836, -5.562, 12.949], [-3.831, -5.575, 12.95], [-5.091, -2.608, 13.205], [-2.56, -6.254, 13.194], [-2.527, -2.613, 13.188], [-0.012, -6.216, 13.206], [-0.005, -2.614, 13.176], [-2.531, -9.851, 13.203], [2.556, -6.239, 13.204], [-5.123, -6.245, 13.204], [-0.742, -14.166, 15.286], [-2.875, -16.61, 15.539], [-1.946, -10.871, 15.37], [-4.039, -13.498, 15.365], [1.47, -11.987, 15.883], [2.426, -14.979, 15.568], [-5.002, -10.24, 15.409], [-7.213, -12.556, 15.742], [-0.541, -12.346, 18.021], [-2.664, -14.642, 17.97], [-1.45, -9.236, 18.079], [-3.649, -11.498, 17.946], [-5.818, -13.73, 18.159], [2.834, -13.33, 18.147], [0.499, -15.494, 17.946], [-6.77, -10.59, 18.09], [-0.811, -14.236, 20.624], [-3.043, -16.49, 20.624], [-1.768, -11.08, 20.624], [-3.999, -13.334, 20.624], [1.42, -11.982, 20.624], [2.376, -15.138, 20.624], [-4.956, -10.178, 20.624], [-7.187, -12.432, 20.624], [-0.386, -12.432, 23.187], [-2.618, -14.687, 23.187], [-1.343, -9.277, 23.187], [-3.574, -11.531, 23.187], [-5.806, -13.785, 23.187], [2.802, -13.334, 23.187], [0.57, -15.588, 23.187], [-6.762, -10.629, 23.187]]}, "structure_relaxed_by_DFT": {"cell_angstrom": [[-7.651, -3.607, 0.0], [5.101, -7.213, 0.0], [0.0, 0.0, 28.687]], "elements": ["B", "B", "B", "B", "B", "B", "B", "B", "N", "N", "N", "N", "N", "N", "N", "N", "B", "B", "B", "B", "B", "B", "B", "B", "N", "N", "N", "N", "N", "N", "N", "N", "B", "B", "B", "B", "B", "B", "B", "B", "N", "N", "N", "N", "N", "N", "N", "N", "B", "B", "B", "B", "B", "B", "B", "B", "N", "N", "N", "N", "N", "N", "N", "N", "B", "B", "B", "B", "B", "B", "B", "B", "N", "N", "N", "N", "N", "N", "N", "N", "B", "B", "B", "B", "B", "B", "B", "B", "N", "N", "N", "N", "N", "N", "N", "N", "B", "B", "B", "B", "B", "B", "B", "B", "N", "N", "N", "N", "N", "N", "N", "N", "Mg", "Mg", "Mg", "Mg", "Mg", "Mg", "Mg", "Mg", "Mg", "Mg", "Mg", "Mg", "Mg", "Mg", "Mg", "Mg", "Mg", "Mg", "Mg", "Mg", "Mg", "Mg", "Mg", "Mg", "Mg", "Mg", "Mg", "Mg", "Mg", "Mg", "Mg", "Mg"], "positions_angstrom": [[-3.825, -1.991, 5.712], [-1.275, -5.598, 5.712], [-1.275, -1.991, 5.712], [1.276, -5.598, 5.712], [1.276, -1.991, 5.712], [-1.275, -9.204, 5.712], [3.826, -5.598, 5.712], [-3.825, -5.598, 5.712], [-5.1, -2.654, 5.5], [-2.55, -6.26, 5.5], [-2.55, -2.654, 5.5], [0.0, -6.26, 5.5], [0.0, -2.654, 5.5], [-2.55, -9.867, 5.5], [2.551, -6.26, 5.5], [-5.1, -6.26, 5.5], [-5.1, -3.619, 6.72], [-2.55, -7.226, 6.72], [-2.55, -3.619, 6.72], [0.0, -7.226, 6.72], [0.0, -3.619, 6.72], [0.0, -0.013, 6.72], [2.55, -7.226, 6.72], [2.55, -3.619, 6.72], [1.275, -8.102, 6.745], [-1.275, -4.495, 6.745], [-1.275, -0.888, 6.745], [1.275, -4.495, 6.745], [-6.375, -4.495, 6.745], [-1.275, -8.102, 6.745], [-3.825, -8.102, 6.745], [-3.825, -4.495, 6.745], [-3.825, -1.813, 8.065], [-1.275, -5.42, 8.065], [-1.275, -1.813, 8.065], [1.275, -5.42, 8.065], [1.275, -1.813, 8.065], [-1.275, -9.027, 8.065], [3.826, -5.42, 8.065], [-3.825, -5.42, 8.065], [-5.1, -2.712, 8.053], [-2.55, -6.318, 8.053], [-2.55, -2.712, 8.053], [0.0, -6.318, 8.053], [0.0, -2.712, 8.053], [-2.55, -9.925, 8.053], [2.55, -6.318, 8.053], [-5.1, -6.318, 8.053], [-5.101, -3.607, 9.327], [-2.55, -7.213, 9.327], [-2.55, -3.607, 9.327], [0.0, -7.213, 9.327], [0.0, -3.607, 9.327], [0.0, 0.0, 9.327], [2.55, -7.213, 9.327], [2.55, -3.607, 9.327], [1.275, -8.115, 9.327], [-1.275, -4.508, 9.327], [-1.275, -0.902, 9.327], [1.275, -4.508, 9.327], [-6.376, -4.508, 9.327], [-1.275, -8.115, 9.327], [-3.826, -8.115, 9.327], [-3.826, -4.508, 9.327], [-3.827, -1.812, 10.586], [-1.276, -5.427, 10.584], [-1.27, -1.813, 10.583], [1.273, -5.412, 10.618], [1.285, -1.808, 10.606], [-1.279, -9.026, 10.602], [3.819, -5.415, 10.61], [-3.828, -5.419, 10.607], [-5.097, -2.706, 10.61], [-2.552, -6.319, 10.601], [-2.549, -2.71, 10.603], [-0.004, -6.319, 10.607], [0.002, -2.708, 10.607], [-2.551, -9.92, 10.596], [2.546, -6.314, 10.602], [-5.1, -6.314, 10.606], [-5.088, -3.616, 11.905], [-2.563, -7.244, 11.892], [-2.552, -3.631, 11.897], [-0.018, -7.232, 11.912], [0.011, -3.616, 11.91], [0.011, 0.002, 11.884], [2.546, -7.209, 11.902], [2.544, -3.616, 11.915], [1.273, -8.106, 11.888], [-1.281, -4.501, 11.899], [-1.268, -0.885, 11.874], [1.267, -4.499, 11.909], [-6.362, -4.482, 11.89], [-1.284, -8.126, 11.895], [-3.833, -8.119, 11.904], [-3.82, -4.499, 11.905], [-3.806, -1.946, 12.947], [-1.299, -5.604, 12.924], [-1.255, -1.938, 12.924], [1.259, -5.49, 13.157], [1.287, -1.846, 13.091], [-1.288, -9.133, 13.071], [3.81, -5.535, 13.106], [-3.819, -5.519, 13.106], [-5.069, -2.634, 13.201], [-2.552, -6.312, 13.14], [-2.526, -2.641, 13.15], [-0.036, -6.292, 13.14], [-0.004, -2.645, 13.158], [-2.545, -9.933, 13.136], [2.537, -6.318, 13.122], [-5.114, -6.288, 13.145], [-1.154, -14.312, 14.815], [-2.876, -16.624, 15.22], [-2.299, -11.013, 14.971], [-4.497, -13.847, 15.16], [0.501, -11.712, 15.098], [2.143, -14.761, 14.889], [-5.141, -10.065, 15.156], [-7.64, -12.383, 15.274], [-0.894, -12.4, 17.614], [-2.968, -14.68, 17.615], [-1.851, -9.213, 17.583], [-3.998, -11.593, 17.518], [-6.311, -13.749, 17.655], [2.389, -13.16, 17.505], [0.198, -15.442, 17.559], [-7.099, -10.636, 17.708], [-1.2, -14.252, 20.109], [-3.431, -16.506, 20.109], [-2.156, -11.096, 20.109], [-4.388, -13.35, 20.109], [1.032, -11.997, 20.109], [1.988, -15.153, 20.109], [-5.344, -10.194, 20.109], [-7.575, -12.448, 20.109], [-0.775, -12.448, 22.672], [-3.006, -14.702, 22.672], [-1.731, -9.292, 22.672], [-3.962, -11.547, 22.672], [-6.194, -13.801, 22.672], [2.413, -13.35, 22.672], [0.182, -15.604, 22.672], [-7.15, -10.645, 22.672]]}, "run_times": ["search of a film's placings with PET-MAD (144 atoms): 78 s on 16 vCPUs (AMD EPYC).", "r²SCAN+rVV10 relaxation of a slab, 5 runs (32 to 144 atoms): 34 to 1,568 s each on 16 vCPUs (Intel Xeon).", "r²SCAN+rVV10 levels of a slab (144 atoms): 81 s on 16 vCPUs (Intel Xeon)."]}